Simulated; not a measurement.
{"formula": "Sc8C3Se2", "space_group": "C2/m", "property": "relaxed structure and formation energy", "method": {"name": "r²SCAN", "program": "dft", "known_error": "On alloys and other crystals with few anions or none in our tests, it missed measured formation enthalpies by 0.05 eV per atom and volumes by 1.5% on average. Its competing phases and elements may have used any of our builds. Put on one zero, their energies agreed within 0.13 meV per atom in nine of ten, but about one magnetic run in fifty ended in another state."}, "notes": ["A learned potential took the relaxation's first steps, and DFT finished it. No distortion of lower symmetry was looked for, except any that an order of spins or orbitals brings, so the crystal may be unstable against one.", "The hull is built from a list of measured and predicted phases of these elements, in the same method. Most of those were relaxed by a learned potential and then loosely by DFT, which in a few left the potential's cell as it was.", "In our tests the cohesive energies of 22 transition metals missed by 0.4 eV per atom on average, and a compound carries its elements' errors in proportion.", "The states at the Fermi level are averaged over about 0.1 eV.", "A label such as Sc1 counts that element's sites, in the structure's order.", "The formation energy is relative to hcp Sc (ferromagnetic in r²SCAN, unlike the real metal; the moments lower that metal by about 40 meV per Sc atom), graphite and trigonal Se.", "Our list of phases has no other structure of this formula, so none was compared."], "caution": "Some of these results are doubtful; see the notes after them.", "values": {"formation_energy_eV_per_atom": -0.946, "energy_above_hull_meV_per_atom": 52, "cohesive_energy_eV_per_atom": 5.57, "band_gap_eV": 0.0, "states_at_fermi_level_per_eV_per_atom": 0.65, "unenhanced_sommerfeld_coefficient_mJ_per_K2_per_mol_of_atoms": 1.52, "density_g_per_cm3": 3.74, "volume_Å3_per_atom": 18.91, "magnetic_order": "ferromagnetic", "kind_of_order_is_decided_in_this_method": false, "net_moment_μB_per_formula_unit": 1.02, "dimensions_of_bonding": 3, "is_polar": false, "nearest_neighbours_Å": {"Sc–C": 2.28, "Sc–Se": 2.65}, "neighbours": {"Sc1": "3 C (1 at 2.28 and 2 at 2.37 Å), 1 Se at 2.68 Å and 9 Sc at 3.08 to 3.47 Å", "Sc2": "2 C at 2.30 Å (96° apart), 1 Se at 2.66 Å and 9 Sc at 3.08 to 3.55 Å", "Sc3": "2 C at 2.28 and 2.29 Å (98° apart), 2 Se at 2.65 and 2.67 Å and 9 Sc at 3.08 to 3.65 Å", "C1": "6 Sc at 2.28 Å", "C2": "6 Sc (2 at 2.29, 2 at 2.30 and 2 at 2.37 Å)", "Se": "6 Sc at 2.65 to 2.68 Å"}, "lowest_mixture_of_other_formulas": [{"formula": "Sc6C3Se2", "space_group": "C2/m", "share_of_atoms": 0.846, "formation_energy_eV_per_atom": -1.18, "structure_is_from": "Alexandria"}, {"formula": "Sc", "share_of_atoms": 0.154}], "energy_above_that_mixture_meV_per_atom": 52}, "structure": {"cell": {"a": 12.713, "b": 6.937, "c": 5.894, "beta": 108.94}, "sites": [["Sc", "4i", 0.1014, 0, 0.7434], ["Sc", "4i", 0.3963, 0, 0.2736], ["Sc", "8j", 0.1008, 0.2369, 0.2409], ["C", "2a", 0, 0, 0], ["C", "4h", 0, 0.2544, 0.5], ["Se", "4i", 0.2529, 0, 0.5161]], "relaxed_in": "r²SCAN", "before_relaxation": {"source": "a calculated one from the Alexandria database", "space_group": "C2/m", "cell": {"a": 12.804, "b": 6.952, "c": 5.888, "beta": 109.06}, "sites": [["Sc", "4i", 0.1009, 0, 0.7433], ["Sc", "4i", 0.3968, 0, 0.273], ["Sc", "8j", 0.1, 0.2371, 0.2413], ["C", "2a", 0, 0, 0], ["C", "4h", 0, 0.2547, 0.5], ["Se", "4i", 0.2527, 0, 0.5164]]}}, "notes_on_the_results": {"notes": ["Through its 3 C and 1 Se, Sc1 shares edges with 5 Sc, and corners with 10 Sc (Sc–C/Se–Sc 95 to 180°). Through its 2 C and 1 Se, Sc2 shares edges with 3 Sc, and corners with 9 Sc (Sc–C/Se–Sc 90 to 178°). Through its 2 C and 2 Se, Sc3 shares edges with 5 Sc, and corners with 10 Sc (Sc–C/Se–Sc 86 to 180°).", "The magnetic order is undecided, since a rougher run with opposed spins, which are slight within the atomic spheres, ended near or below parallel spins and wasn't followed up. DFT often gives a metal weak moments that the real one lacks, so this one's may not be real."]}, "run_times": {"relaxation_and_ground_state": ["The learned potential PET-MAD, first guess at the structure, which DFT may not use (13 atoms): 11 s on 4 vCPUs (AMD EPYC).", "r²SCAN single point, 2 runs (13 atoms): 15 s (135 k-points, light settings) and 29 s (48 k-points, spin-polarised) on 4 vCPUs (AMD EPYC).", "r²SCAN single point, 10 runs (13 atoms, spin-polarised): from 11 s to 53 s (both of those: 135 k-points, light settings) on 16 vCPUs (AMD EPYC), summing to 4.0 min.", "r²SCAN relaxation (13 atoms, 189 k-points, spin-polarised, 5 steps): 40 s on 16 vCPUs (AMD EPYC).", "r²SCAN single point with band energies (13 atoms, 384 k-points, bands at 273 k-points, spin-polarised): 70 s on 16 vCPUs (AMD EPYC).", "Together these used 98 vCPU-minutes."]}}